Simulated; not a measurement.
{"property": "formation energy and charge levels of a defect in a 2D semiconductor or insulator", "host": "monolayer WS₂ (2H)", "formula": "WS2", "defect": "As on a site of S beside a vacancy on a site of S in the same plane of atoms", "symbol": "As_S–v_S", "series": ["Atoms on a site of S, beside a vacancy on a site of S in the same plane of atoms, in monolayer WS₂, with what is put in changing", "Monolayers with As on the site of an anion beside a vacancy on the site of an anion in the same plane of atoms, with the host changing"], "method": "Plane-wave PAW DFT in our DFT code, on a free-standing monolayer that repeats only in its plane, with no symmetry and no vibrations. r²SCAN+rVV10 made 61 rough relaxations in a cell of 48 sites at one k-point, from different sites, remade bonds, random moves and net spins, and from the lowest neutral shapes among 120 relaxations in a learned potential. The search had no starts from the learned potential PET-MAD. In 3,051 other cases its starts gave a neutral form over 0.1 eV (4% of a typical gap) below the other first starts' in 1.0%, and such a form of another defect in 2.4%. That test covered only neutral states. r²SCAN+rVV10 relaxed the lowest few at each charge in the main cell of 108 sites at Γ, and HSE06, which has no dispersion here, relaxed the lowest few of those, and each charge's shape at the next. r²SCAN+rVV10 also tried HSE06's lowest. rev-vdW-DF2 relaxed only r²SCAN+rVV10's lowest, or failing that HSE06's. Each of these three functionals has its own lattice, which is held. Forces were brought under 0.025 eV/Å. The charges from −2 to +2 were tried. The screened hybrid is a single point on HSE06's structure. It is r²SCAN with a share of exact exchange that follows the sheet's calculated screening, from 7% at short range to 100% at long range. Spin–orbit coupling is only in the values that name it, which are single points with any moment along the normal. Each listed charge's lowest state in the main cell was tested by our DFT code's search for lower electronic states. A charged cell is corrected to a lone defect by our own form of the dielectric-slab correction (after Komsa and others, Phys. Rev. X 4, 031044), with r²SCAN+rVV10's static polarisabilities and the far atoms' potentials. The large cell has 243 sites.", "lab_check_and_known_error": "This kind missed its lab check for levels, sites and ionisation energies, and passed it for the type of doping. The levels were measured by tunnelling in Mo and W dichalcogenides on substrates, while these sheets are free, and are themselves uncertain by 0.1 to 0.35 eV. With spin–orbit shifts added, HSE06's one-electron levels missed 21 measured depths by 0.30 eV on average (14% of the gap, against a mark of 10%), mostly by being shallower, and ordered 87% of clearly different pairs rightly. Its charge transition levels missed 12 by 0.29 eV (15%), the screened hybrid's by 0.27 (14%), and both ordered only 55% rightly. HSE06 had the measured type of doping in 24 of 26 cases, and the site, shape or spin in 10 of 14, some of them measured on thicker crystals, and two hosts' ionisation energies missed by 3% on average. Before doubtful measurements were set aside those were 25 of 29, 10 of 15 and, for three hosts, 6%. No formation energy was checked against a measurement. In r²SCAN+rVV10, and mostly in Mo and W dichalcogenides, a cell about twice as large moved formation energies and levels by 0.02 eV on average (under 1% of the mean energy or gap), though a shallow carrier's can move by 0.2. In that functional VASP repeated 49 formation energies to 0.02 eV on average (0.7% of their mean size), and 99 levels to under 0.01 eV (0.3% of the gap). In 59 cases from across this kind, a search with three times the starts found an HSE06 state that was over 0.1 eV lower (4% of a typical gap) at 10 of 195 charges, by up to 0.85 eV, though at none in a Mo or W dichalcogenide.", "definitions": "A defect counts as named while its guests stay near their sites and no other atom leaves its own by most of a bond. Other defects of the same atoms, such as swaps, weren't searched in full. Charge transition levels are thermodynamic, between the lowest shapes and spins found at each charge, and include the weakly screened energy of charging a sheet in vacuum. Of the band gaps, only the screened hybrid's and G₀W₀'s have that energy too, so a level just beyond another method's edge (a negative depth) can be inside a free sheet's gap. The screened hybrid's depths can be a few tenths of an eV too large, as its gap is mostly wider than G₀W₀'s and lacks spin–orbit coupling. A substrate or a dielectric would narrow the gap, and make donors and acceptors shallower. A carrier spreads over the cell if its mean weight on the outer half of the atoms is over 60% of that on all. A charge that is only such a carrier isn't counted, and a method that doesn't hold a charge has no value for its levels. A defect that is positive at mid-gap acts as a donor, and one that is negative as an acceptor, while a neutral one may still be a deep trap. There two charges are given where a level lies within 0.1 eV, and a neutral defect's spread carrier counts as given up. The screening length is 2π times the in-plane polarisability. One-electron levels are Kohn–Sham eigenvalues above that method's valence band, aligned by the far atoms with no charge correction. They're among the ten bands on either side of the last filled one, less those that spread over the cell. Without spin or spin–orbit coupling each holds two electrons. HSE06's solid reservoirs have r²SCAN+rVV10's cells, which are scaled to its own minimum unless they hold layers, chains or molecules. In a limit that is rich in one of the host's elements, the monolayer sets the other's, and no further compound is considered. A method in which the monolayer is unstable against its elements has no such limits. Heights count from the bent sheet, and nearest atoms are in Å from the defect's middle, with z along the normal. Moments are Hirshfeld's. A small v is a vacancy.", "notes": ["At the charge +2, r²SCAN+rVV10 didn't hold a further hole at the defect.", "In HSE06 the level to the charge -2 lies well inside the conduction band, and isn't listed.", "In the screened hybrid the charge +1 is stable over less than 0.15 eV, which is within the method's error."], "host_values": {"lattice_constants_Å": {"HSE06": [3.159], "r²SCAN+rVV10": [3.17], "rev-vdW-DF2": [3.173]}, "bonds_in_HSE06_Å": {"W–S": [2.4]}, "band_gap_eV": {"HSE06": 2.36, "screened hybrid": 2.93, "r²SCAN+rVV10": 1.97, "rev-vdW-DF2": 1.86, "r²SCAN+rVV10 with spin–orbit coupling": 1.71, "G₀W₀ from r²SCAN, on HSE06's structure": 2.7}, "valence_band_from_the_vacuum_eV": {"HSE06": -6.11, "screened hybrid": -6.43, "r²SCAN+rVV10": -5.95, "rev-vdW-DF2": -5.93, "r²SCAN+rVV10 with spin–orbit coupling": -5.72}, "static_screening_length_in_r²SCAN+rVV10_Å": 37.7, "formation_energy_eV_per_formula_unit": {"HSE06": -2.74, "r²SCAN+rVV10": -2.55, "rev-vdW-DF2": -2.49}}, "formation_energy_when_neutral_eV": {"from solid As (R-3m) and α-S": {"HSE06": 5.34, "r²SCAN+rVV10": 5.36, "rev-vdW-DF2": 5.14, "r²SCAN+rVV10 in the large cell": 5.39}, "on the two limits": "They are lower bounds, since a guest's own compounds with the host's elements may form first, which can raise them by several eV.", "W-rich, with As from solid As (R-3m)": {"HSE06": 2.6, "r²SCAN+rVV10": 2.81, "rev-vdW-DF2": 2.65}, "S-rich, with As from solid As (R-3m)": {"HSE06": 5.34, "r²SCAN+rVV10": 5.36, "rev-vdW-DF2": 5.14}}, "energy_to_part_it_into_its_two_neutral_defects_eV": {"HSE06": 0.12, "r²SCAN+rVV10": 0.11, "rev-vdW-DF2": 0.08}, "charge_with_the_Fermi_level_at_mid_gap": {"HSE06": "-1", "screened hybrid": "-1", "r²SCAN+rVV10": "-1", "rev-vdW-DF2": "-1"}, "charges_stable_within_the_gap": {"HSE06": [0, -1], "screened hybrid": [1, 0, -1]}, "charge_transition_levels": [{"transition": "(+1/0)", "caution": "Some of these results are doubtful; see the notes after them.", "from_the_vacuum_eV": {"HSE06": -6.35, "screened hybrid": -6.35, "r²SCAN+rVV10": -6.22, "rev-vdW-DF2": -6.21, "r²SCAN+rVV10 in the large cell": -6.22}, "above_the_valence_band_eV": {"HSE06": -0.24, "screened hybrid": 0.08, "r²SCAN+rVV10": -0.27, "rev-vdW-DF2": -0.28, "r²SCAN+rVV10 in the large cell": -0.27}, "below_the_conduction_band_eV": {"HSE06": 2.6, "screened hybrid": 2.84, "r²SCAN+rVV10": 2.24, "rev-vdW-DF2": 2.14, "r²SCAN+rVV10 in the large cell": 2.24}, "notes_on_the_results": {"caution": ["The defect overlaps its images, so this value depends on the cell's size. In r²SCAN+rVV10 it moves by -0.13 eV from Γ to the zone's boundary."]}}, {"transition": "(0/-1)", "from_the_vacuum_eV": {"HSE06": -5.41, "screened hybrid": -5.4, "r²SCAN+rVV10": -5.35, "rev-vdW-DF2": -5.37, "r²SCAN+rVV10 with spin–orbit coupling": -5.26, "r²SCAN+rVV10 in the large cell": -5.38}, "above_the_valence_band_eV": {"HSE06": 0.71, "screened hybrid": 1.03, "r²SCAN+rVV10": 0.6, "rev-vdW-DF2": 0.56, "r²SCAN+rVV10 with spin–orbit coupling": 0.46, "r²SCAN+rVV10 in the large cell": 0.57}, "below_the_conduction_band_eV": {"HSE06": 1.65, "screened hybrid": 1.9, "r²SCAN+rVV10": 1.37, "rev-vdW-DF2": 1.3, "r²SCAN+rVV10 with spin–orbit coupling": 1.25, "r²SCAN+rVV10 in the large cell": 1.4}}], "agreement_of_the_methods": "HSE06, r²SCAN+rVV10 and rev-vdW-DF2 agree on the sign of the formation energy from the elements, and span 0.22 eV, or 4% of the largest. HSE06, screened hybrid, r²SCAN+rVV10 and rev-vdW-DF2 agree on its charge at mid-gap. From the vacuum, the 4 functionals' (+1/0) levels span 0.14 eV, or 6% of HSE06's gap. From the vacuum, the 4 functionals' (0/-1) levels span 0.06 eV, or 3% of HSE06's gap.", "states": [{"charge": 1, "method": "HSE06", "net_spin_μB": 0, "structure": "One As lies 0.21 Å outwards and 0.16 Å sideways from a site of S, with 3 W at 2.51, 2.56 and 2.61 Å. A site of S is empty, and around it W–W is 2.96, 2.98 and 3.03 Å, against 3.16 Å in the perfect sheet. The two sites are 3.16 Å apart, in one plane of atoms.", "Bader_charges_e": ["As -0.30"], "one_electron_levels_in_the_gap_eV": {"HSE06": ["0.30: empty, 61% on W, 29% on S, 10% on As", "1.94: empty, 68% on W, 30% on S", "2.08: empty, 67% on W, 30% on S"]}, "charge_correction_eV": 0.74, "nearest_atoms": ["As 0.74 -1.30 1.73", "W -0.74 -0.38 -0.06", "W 0.90 -3.25 0.01", "W 2.37 -0.52 -0.08", "W 0.76 2.17 -0.14", "W -2.27 2.18 -0.14", "S 2.31 1.30 1.48", "S 0.78 3.95 1.48", "S -2.30 -1.34 1.50", "S -2.27 3.96 1.47", "S -3.81 1.32 1.49", "S -0.73 -4.14 1.55", "S 3.96 -1.41 1.52", "S 0.79 -1.43 -1.58", "S 2.44 -4.16 1.57", "S -0.75 1.31 -1.74"]}, {"charge": 0, "method": "HSE06", "net_spin_μB": 1, "structure": "One As lies 0.20 Å outwards and 0.16 Å sideways from a site of S, with 3 W at 2.51, 2.55 and 2.60 Å. A site of S is empty, and around it W–W is 2.99 (×2) and 3.03 Å, against 3.16 Å in the perfect sheet. The two sites are 3.16 Å apart, in one plane of atoms.", "largest_moments_μB": ["W 0.22", "W 0.19", "As 0.14", "W 0.06", "W 0.06"], "Bader_charges_e": ["As -0.33"], "one_electron_levels_in_the_gap_eV": {"HSE06": ["1.98: up, empty, 68% on W, 30% on S", "2.11: up, empty, 67% on W, 30% on S", "0.52: down, empty, 58% on W, 28% on S, 14% on As", "2.02: down, empty, 68% on W, 30% on S", "2.14: down, empty, 66% on W, 30% on S"], "r²SCAN+rVV10 with spin–orbit coupling": ["0.13: empty", "1.35 (×2): empty", "1.58 (×2): empty"]}, "nearest_atoms": ["As 0.75 -1.30 1.72", "W -0.75 -0.40 -0.08", "W 0.87 -3.25 0.00", "W 0.77 2.17 -0.13", "W -2.26 2.18 -0.13", "W 2.38 -0.50 -0.07", "S 2.32 1.31 1.49", "S -2.30 -1.35 1.50", "S 0.78 3.95 1.48", "S -2.28 3.95 1.48", "S -3.81 1.31 1.49", "S 3.95 -1.41 1.52", "S -0.74 -4.14 1.55", "S 0.79 -1.43 -1.58", "S 2.42 -4.16 1.56", "S -0.74 1.31 -1.73"]}, {"charge": -1, "method": "HSE06", "net_spin_μB": 0, "structure": "One As lies 0.20 Å outwards and 0.13 Å sideways from a site of S, with 3 W at 2.54 (×2) and 2.58 Å. A site of S is empty, and around it W–W is 3.01 (×2) and 3.03 Å, against 3.16 Å in the perfect sheet. The two sites are 3.16 Å apart, in one plane of atoms.", "Bader_charges_e": ["As -0.38"], "one_electron_levels_in_the_gap_eV": {"HSE06": ["0.18: filled, 62% on W, 28% on S, 10% on As", "2.14: empty, 69% on W, 30% on S", "2.22: empty, 66% on W, 31% on S"], "r²SCAN+rVV10 with spin–orbit coupling": ["1.42 (×2): empty", "1.63 (×2): empty"]}, "charge_correction_eV": 0.79, "nearest_atoms": ["As 0.76 -1.31 1.71", "W 0.81 -3.23 -0.01", "W -0.77 -0.43 -0.10", "W -2.26 2.18 -0.12", "W 0.76 2.19 -0.11", "W 2.37 -0.48 -0.06", "S -2.28 3.96 1.49", "S -3.81 1.31 1.49", "S 0.77 3.96 1.49", "S -2.30 -1.35 1.49", "S 2.32 1.32 1.49", "S 3.94 -1.40 1.52", "S 2.39 -4.13 1.55", "S -0.76 -4.13 1.55", "S 0.79 -1.42 -1.60", "S -0.75 1.32 -1.72"]}], "run_times": ["r²SCAN+rVV10 single point in our DFT code (48 atoms): 13 s on 4 vCPUs (AMD EPYC).", "r²SCAN+rVV10 rough relaxations of the search, up to eight in turn, in our DFT code, 14 runs (47 atoms): 23 to 1,726 s each on 4 vCPUs (AMD EPYC 9755).", "relaxations with a learned potential, and not DFT (47 atoms): 2 s on one shared H100.", "r²SCAN+rVV10 single point in our DFT code, 6 runs (107 to 108 atoms): 21 to 102 s each on 16 vCPUs (AMD EPYC, AMD EPYC 9755).", "r²SCAN+rVV10 relaxation in our DFT code, 5 runs (107 atoms): 85 to 219 s each on 16 vCPUs (AMD EPYC 9755).", "HSE06 single point in our DFT code (108 atoms): 15 s on one H200.", "HSE06 relaxation in our DFT code, 4 runs (107 atoms): 13 to 22 s each on one H100.", "HSE06 search for a lower electronic state in our DFT code, 4 runs (107 atoms): 32 to 69 s each on one H100.", "r²SCAN+rVV10 search for a lower electronic state in our DFT code, 4 runs (107 atoms): 330 to 470 s each on 16 vCPUs (AMD EPYC 9755, Intel Xeon 6975P-C).", "screened hybrid single point in our DFT code (108 atoms): 20 s on one H200.", "screened hybrid single point with a search for a lower electronic state in our DFT code, 4 runs (107 atoms): 34 to 84 s each on one H100.", "rev-vdW-DF2 single point in our DFT code (108 atoms): 19 s on 16 vCPUs (AMD EPYC).", "rev-vdW-DF2 relaxation with a search for a lower electronic state in our DFT code, 4 runs (107 atoms): 71 to 297 s each on 16 vCPUs (AMD EPYC 9755, Intel Xeon 6975P-C).", "r²SCAN+rVV10 spin–orbit single point in our DFT code (108 atoms): 9 s on one H200.", "r²SCAN+rVV10 spin–orbit single point with a search for a lower electronic state in our DFT code, 4 runs (107 atoms): 16 to 45 s each on one H100.", "r²SCAN+rVV10 single point in our DFT code (243 atoms): 12 s on one H100.", "r²SCAN+rVV10 relaxation in our DFT code, 4 runs (242 atoms): 16 to 29 s each on one H100."]}